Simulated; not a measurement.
{"formula": "Rb3LiPu2O6", "space_group": "C2/m", "property": "magnetic ground state among collinear orders", "method": {"name": "r²SCAN", "program": "dft", "known_error": "On compounds of Ce, Yb and the actinides in our tests, it told rightly whether a magnet has a net moment or is an antiferromagnet in 29 of 41, and gave moments to 30 of 43 that have no magnetic order."}, "notes": ["The moments are spins alone, and a site's is that within a sphere whose radius is about 0.4 of its atom's shortest bond.", "A label such as O1 counts that element's sites, in the structure's order.", "The values with spin–orbit coupling rest on a further run, with no atom moved and the spins started along c. All the others leave it out. A small change in an actinide's spin doesn't show that the coupling matters little.", "A partly filled 5f shell has several states in r²SCAN, and a calculation can end in one that is up to 0.1 eV per atom above the lowest, with another gap and another ranking of the magnetic orders.", "The moments on plutonium are the spins alone, without the orbital moment, which opposes the spin and is usually as large or larger. The real moments on plutonium, and their order, may be quite different, or they may vanish.", "r²SCAN puts the filled 5f levels of plutonium too high and the empty ones too low, so the real gap may be much wider than r²SCAN's, as it was by 1.5 to 2 eV in our tests of three dioxides."], "caution": "Some of these results are doubtful; see the notes after them.", "structure": {"cell": {"a": 5.977, "b": 10.633, "c": 6.737, "beta": 106.69}, "sites": [["Rb", "2a", 0, 0, 0], ["Rb", "4g", 0, 0.3444, 0], ["Li", "2d", 0, 0.5, 0.5], ["Pu", "4h", 0, 0.1657, 0.5], ["O", "4i", 0.2033, 0, 0.6722], ["O", "8j", 0.2433, 0.3171, 0.683]], "relaxed_in": "r²SCAN", "starting_structure": "a calculated one from the Alexandria database"}, "values": {"magnetic_order": "ferromagnetic", "kind_of_order_is_decided_in_this_method": false, "net_moment_μB_per_formula_unit": 8.0, "magnetisation_T": 0.45, "site_moments_μB": {"Pu": 3.6, "O1": -0.03, "O2": -0.06}, "with_spin_orbit": {"sizes_of_spin_moments_μB": {"Pu": 3.43}, "net_spin_moment_μB_per_formula_unit": 7.72}, "without_it_on_the_same_k_points": {"sizes_of_spin_moments_μB": {"Pu": 3.6}, "net_spin_moment_μB_per_formula_unit": 8.0}, "list_of_orders": [{"order": "parallel spins", "energy_meV_per_magnetic_atom": 0}, {"order": "spins opposed in none of the Pu–Pu pairs at 3.48 Å, none at 3.52 Å and all at 6.74 Å", "energy_meV_per_magnetic_atom": 0.0}, {"order": "spins opposed in none of the Pu–Pu pairs at 3.48 Å, all at 3.52 Å and none at 6.74 Å", "energy_meV_per_magnetic_atom": 1.0}, {"order": "spins opposed in none of the Pu–Pu pairs at 3.48 Å, all at 3.52 Å and all at 6.74 Å", "energy_meV_per_magnetic_atom": 1.0}, {"order": "spins opposed in all of the Pu–Pu pairs at 3.48 Å, none at 3.52 Å and all at 6.74 Å", "energy_meV_per_magnetic_atom": 36}]}, "ground_state": {"method": "r²SCAN", "program": "dft", "energy_above_hull_meV_per_atom": 43}, "notes_on_the_results": {"notes": ["By their coarse meshes of k-points, the list's energies can be several meV off.", "The magnetic order is undecided, since the lowest states are too close to rank with confidence. One of them has opposed spins and no net moment, and the values are for another.", "This is the lowest state found from 13 collinear starts. The list's distances and energies, per Pu, are from rougher runs with fewer k-points, on the structure relaxed from parallel spins. With the full k-points, and relaxed only where that promised a gain, the best other state lies 0.1 meV per Pu higher. In the rougher runs, an opposed order at +1.0 meV per Pu has a gap in r²SCAN that is 0.39 eV wider than parallel spins'. The list leaves out further states, from +10.5 up."]}}